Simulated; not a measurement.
{"formula": "MgTi2O5", "space_group": "Cmcm", "property": "relaxed structure and ground state", "method": {"name": "SCAN", "program": "VASP 6.6.1", "in_general": "The crystal is relaxed with density functional theory in VASP, a plane-wave PAW code, using SCAN, a meta-GGA functional, with spin. DFT starts from a learned potential's guess (PET-MAD or PET-OMat) where that lies near the starting structure, and from the starting structure too where the guess goes far. A few collinear magnetic orders are tried wherever a moment survives, and the relaxation keeps the starting symmetry unless such an order lowers it. All this is at 0 K, for perfectly ordered crystals, without zero-point energy, spin–orbit coupling, a Hubbard U or long-range dispersion forces. VASP gives the energies, forces and stresses, and our own optimiser moves the atoms and the cell, with the stress corrected for the finite cutoff.", "caveats": ["Real samples have Mg and Ti partly exchanged. This is the fully ordered structure."]}, "values": {"volume_Å3_per_atom": 11.26, "density_g_per_cm3": 3.69, "formation_energy_eV_per_atom": -3.327, "band_gap_eV": 3.28, "least_direct_gap_eV": 3.33, "magnetic_order": "none"}, "structure": {"cell": {"a": 3.723, "b": 9.695, "c": 9.983}, "sites": [["Mg", "4c", 0, 0.1959, 0.25], ["Ti", "8f", 0, 0.133, 0.5672], ["O", "4c", 0, 0.7823, 0.25], ["O", "8f", 0, 0.0464, 0.1131], ["O", "8f", 0, 0.3135, 0.0626]], "relaxed_in": "SCAN", "starting_structure": "a calculated one from the Materials Project", "before_relaxation": {"space_group": "Cmcm", "cell": {"a": 3.741, "b": 9.735, "c": 10.001}, "sites": [["Mg", "4c", 0, 0.1964, 0.25], ["Ti", "8f", 0, 0.1333, 0.5667], ["O", "4c", 0, 0.7832, 0.25], ["O", "8f", 0, 0.0469, 0.1132], ["O", "8f", 0, 0.3134, 0.0621]]}}, "notes_on_the_results": {"notes": ["Relaxed MgTi₂O₅: space group Cmcm, 16 atoms in the primitive cell, 11.26 Å³ per atom, 3.69 g/cm³", "Neighbours: Mg has 6 O (2 at 1.99, 2 at 2.04 and 2 at 2.19 Å). Ti has 6 O at 1.80 to 2.18 Å [TiO₆ octahedron, uneven bonds, angles 77 to 105°]. O1 has 2 Ti at 2.00 Å and 2 Mg at 2.04 Å. O2 has 2 Ti at 1.80 and 1.99 Å and 1 Mg at 1.99 Å. O3 has 3 Ti (2 at 1.93 and 1 at 2.18 Å, the nearest two 149° apart) and 1 Mg at 2.19 Å. The shortest Ti–Ti distance is 2.91 Å, Mg–Ti 3.09 Å and Mg–Mg 3.72 Å.", "Formation energy: −3.327 eV per atom, from hcp Mg (space group P6_3/mmc), ω-Ti (space group P6/mmm, ferrimagnetic in SCAN, unlike the real metal; SCAN puts this form 27 meV per atom lower than hcp Ti) and O₂ molecules.", "Magnetism: no moments survive from a start with parallel spins.", "Band gap (SCAN): 3.28 eV, indirect, from Γ to the zone-boundary point k = (0, 1, 0). The least direct gap is 3.33 eV, at Γ. Here k is in the reciprocal axes of the conventional cell."]}, "run_times": {"this_calculation": ["VASP, SCAN single point, 2 runs (16 atoms): 5.1 min (108 k-points) and 5.9 min (24 k-points, spin-polarised, light settings) on 4 vCPUs.", "The learned potential PET-OMat, finite-difference Hessian to precondition DFT's relaxation (16 atoms): 10 s on 4 vCPUs (AMD EPYC).", "VASP, SCAN relaxation (16 atoms, 24 k-points, 3 steps): 6.8 min on 4 vCPUs (AMD EPYC).", "VASP, SCAN single point with band energies (16 atoms, 48 k-points, bands at 93 k-points): 15 min on 4 vCPUs (AMD EPYC).", "Together these used 2.2 vCPU-hours."]}}